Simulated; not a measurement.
{"material": "La₃Sn₇ on BeTe(001)", "family": "metallic compounds on III–V and II–VI semiconductors", "design": {"semiconductor": "BeTe", "face": "(001)", "contact": "La3Sn7"}, "name": "La₃Sn₇ on BeTe(001)", "semiconductor": "BeTe", "semiconductor_face": "(001)", "contact": "La3Sn7", "contact_structure": "relaxed from COD 1563210", "contact_space_group": "Cmmm", "spin": "none, so any magnetic order is left out", "terminating_element": null, "segregated_element": null, "method": "Periodic cells of alternating semiconductor and contact, each with two interfaces and its own orientation of the contact, which takes the strain. The learned potential PET-MAD chose each cell's endings and arrangement. Our DFT code then relaxed all but the semiconductor's middle in r²SCAN (PAW, 480 eV). A barrier joins r²SCAN's Fermi level to the bulk's HSE06 band edges through the electrostatic potential in that middle, with spin–orbit coupling in the valence edge. It and the interface energy are means of the cell's two interfaces. The interface energy is against the bulk semiconductor and the strained contact, whose strain energy is the learned potential's, at the chemical potentials given, which are in the middle of any range that is left free, and against the pure element for any added atoms. That with no reservoir has each cell at the potentials that favour it least, of those that the two crystals allow. A relaxation has settled once its forces are under 0.12 eV/Å and the next step promises under 0.03 eV, or once they are under 0.35 eV/Å and two steps have gained under 0.03 eV.", "check_against_measurements": {"summary": "This method failed its comparison with measurements on such contacts. Against 47 published barriers of cleanly laid contacts on III–V crystals, nearly all pure metals and two on an antimony-covered face, it was 0.30 eV off (root mean square), and 0.19 eV too low on average. The difference between two contacts on one crystal was 0.22 eV off, which is worse than the 0.17 eV of predicting none, though the difference between two semiconductors under one metal did beat that. These compounds, the ordered alloys and interface energies are unchecked. So these values are this method's, and aren't known to be a real contact's.", "properties": {}}, "notes": ["every interface is clean and at 0 K; the search lets the outer 3 to 4 Å of each crystal mix, which for a reactive metal can take up most or all of the contact, as that may be only 11 Å thick", "the search is short and can miss the lowest arrangement, and the barriers have no image lowering or band bending", "the k-mesh is shifted to leave out the zone's centre, so states at a band's very edge aren't sampled; a negative barrier means that the Fermi level lies in the band, and its size is rough", "VASP supplied the band edges' small steps from the k-mesh to the true extrema, and the spin–orbit shift", "the comparison with measurements above has no II–VI crystal; in a separate one, electron barriers on ZnS, ZnTe and CdTe were nearly 0.4 eV too low"], "caution": "Some of these results are doubtful; see the notes after them.", "electron_barrier_eV": 2.13, "hole_barrier_eV": 0.28, "hse06_band_gap_eV": 2.41, "interface_energy_J_per_m2": -0.33, "interface_energy_with_no_reservoir_J_per_m2": 0.48, "values_are": "means over the cells", "cells_without_a_result": 0, "barrier_standard_error_eV": 0.14, "barrier_standard_error_is": "from the 0.14 eV by which such a contact's cells usually scatter", "chemical_potentials_against_the_elements_eV": {"Be": -0.47, "Te": -0.47, "La": -1.26, "Sn": -0.54}, "cells": [{"contact_face": "(010)", "contact_strains_percent": [-2.3, -4.6], "area_angstrom2": 80.1, "formula": "Be40La20Sn36Te45", "electron_barrier_eV": 2.13, "hole_barrier_eV": 0.28, "interface_energy_J_per_m2": -0.33, "k_mesh": [4, 4, 1], "largest_force_eV_per_angstrom": 0.054, "relaxation_settled": true, "thickest_mixed_layer_angstrom": 0.0, "contact_atoms": 56, "contact_atoms_over_3.6_angstrom_from_the_semiconductors": 48, "structure_from_the_learned_potential": {"lattice_angstrom": [[4.002, 8.005, 0.0], [-8.005, 4.002, 0.0], [-1.958, 4.036, 45.677]], "species": ["Sn", "Sn", "Sn", "Sn", "Sn", "Sn", "Sn", "Sn", "La", "La", "La", "La", "Te", "Te", "Te", "Te", "Te", "Be", "Be", "Be", "Be", "Be", "Te", "Te", "Te", "Te", "Te", "Be", "Be", "Be", "Be", "Be", "Te", "Te", "Te", "Te", "Te", "Be", "Be", "Be", "Be", "Be", "Te", "Te", "Te", "Te", "Te", "Be", "Be", "Be", "Be", "Be", "Te", "Te", "Te", "Te", "Te", "Be", "Be", "Be", "Be", "Be", "Te", "Te", "Te", "Te", "Te", "Be", "Be", "Be", "Be", "Be", "Te", "Te", "Te", "Te", "Te", "Be", "Be", "Be", "Be", "Be", "Te", "Te", "Te", "Te", "Te", "Be", "Be", "Be", "Be", "Be", "Te", "Te", "Te", "Te", "Te", "La", "La", "La", "La", "Sn", "Sn", "Sn", "Sn", "Sn", "Sn", "Sn", "Sn", "La", "La", "La", "La", "Sn", "Sn", "Sn", "Sn", "Sn", "Sn", "Sn", "Sn", "Sn", "Sn", "Sn", "Sn", "La", "La", "La", "La", "Sn", "Sn", "Sn", "Sn", "Sn", "Sn", "Sn", "Sn", "La", "La", "La", "La"], "cartesian_positions_angstrom": [[2.063, 8.989, -16.847], [-2.038, 10.994, -16.843], [0.044, 4.991, -16.777], [-4.024, 6.99, -16.778], [1.106, 6.952, -14.949], [-0.946, 3.016, -14.941], [-5.085, 5.031, -14.947], [-3.036, 8.966, -14.94], [0.009, 9.991, -14.233], [-1.997, 5.996, -13.867], [-3.991, 12.0, -13.84], [-6.003, 8.001, -13.19], [-0.014, 5.992, -11.383], [-3.981, 6.03, -11.381], [0.095, 2.002, -11.358], [-4.095, 10.002, -11.356], [-3.999, 2.006, -11.216], [-1.961, 2.029, -9.928], [-1.997, 6.004, -9.93], [-2.037, 9.978, -9.929], [-5.973, 5.98, -9.91], [1.975, 6.028, -9.908], [-2.006, 7.994, -8.494], [-5.997, 8.005, -8.49], [-1.988, 4.015, -8.494], [2.006, 8.023, -8.492], [-6.01, 3.985, -8.491], [-4.002, 3.993, -7.091], [0.001, 8.016, -7.085], [0.006, 4.008, -7.08], [-4.0, 7.999, -7.076], [-0.002, 0.003, -7.076], [0.001, 10.008, -5.656], [-4.004, 5.993, -5.662], [-4.0, 10.004, -5.659], [-0.0, 2.006, -5.658], [0.004, 6.009, -5.662], [2.001, 6.004, -4.245], [-2.001, 2.001, -4.245], [-2.001, 6.004, -4.245], [-2.001, 10.006, -4.245], [-6.004, 6.004, -4.245], [2.001, 8.005, -2.83], [-2.001, 4.002, -2.83], [-2.001, 8.005, -2.83], [-6.004, 4.002, -2.83], [-6.004, 8.005, -2.83], [-4.002, 8.005, -1.415], [0.0, 0.0, -1.415], [0.0, 4.002, -1.415], [0.0, 8.005, -1.415], [-4.002, 4.002, -1.415], [-4.002, 10.006, 0.0], [0.0, 2.001, 0.0], [0.0, 6.004, 0.0], [0.0, 10.006, 0.0], [-4.002, 6.004, 0.0], [-2.001, 6.004, 1.415], [-2.001, 10.006, 1.415], [-6.004, 6.004, 1.415], [2.001, 6.004, 1.415], [-2.001, 2.001, 1.415], [-2.001, 8.005, 2.83], [-6.004, 4.002, 2.83], [-6.004, 8.005, 2.83], [2.001, 8.005, 2.83], [-2.001, 4.002, 2.83], [0.0, 4.002, 4.245], [0.0, 8.005, 4.245], [-4.002, 4.002, 4.245], [-4.002, 8.005, 4.245], [4.002, 8.005, 4.245], [0.009, 6.0, 5.662], [-0.012, 10.008, 5.661], [-3.999, 6.002, 5.657], [-4.004, 10.005, 5.655], [-0.004, 1.999, 5.656], [-6.006, 6.002, 7.074], [-2.01, 2.003, 7.074], [-1.996, 5.999, 7.079], [-2.017, 10.006, 7.091], [2.012, 6.005, 7.092], [-5.986, 7.992, 8.489], [-1.999, 7.993, 8.491], [1.994, 8.018, 8.494], [-2.002, 3.997, 8.489], [-6.028, 4.01, 8.493], [-4.03, 3.978, 9.905], [0.025, 4.018, 9.908], [-0.004, 8.008, 9.916], [-3.982, 7.957, 9.932], [-0.028, 0.038, 9.941], [-4.03, 9.996, 11.213], [-0.018, 6.016, 11.34], [-3.995, 1.988, 11.352], [-4.006, 5.903, 11.374], [0.024, 2.091, 11.388], [-1.976, 4.012, 13.173], [0.053, 8.008, 13.804], [-5.963, 6.026, 13.901], [-3.939, 10.026, 14.227], [-2.87, 6.994, 14.928], [-1.035, 1.045, 14.938], [0.991, 4.982, 14.943], [-4.882, 3.058, 14.94], [0.009, 3.01, 16.794], [-3.909, 5.03, 16.791], [-1.89, 9.016, 16.814], [2.001, 7.021, 16.822], [-4.95, 8.007, 17.803], [-0.946, 6.009, 17.815], [-6.952, 4.03, 17.805], [-2.954, 2.027, 17.815], [-2.949, 7.022, 20.266], [1.058, 5.009, 20.267], [-4.953, 3.022, 20.267], [-0.946, 1.011, 20.265], [-5.948, 6.019, 20.274], [-1.947, 4.018, 20.295], [-3.947, 10.022, 20.269], [0.056, 8.02, 20.29], [-3.951, 5.028, 22.83], [0.051, 3.027, 22.83], [-1.951, 9.03, 22.824], [2.053, 7.03, 22.825], [-6.953, 4.027, 22.836], [-2.951, 2.026, 22.837], [-4.953, 8.029, 22.837], [-0.95, 6.028, 22.838], [-5.952, 6.024, 25.405], [-1.95, 4.023, 25.382], [-3.951, 10.026, 25.395], [0.051, 8.025, 25.373], [-4.951, 3.021, 25.406], [-0.94, 1.009, 25.404], [-2.953, 7.029, 25.405], [1.058, 5.017, 25.406], [-6.949, 4.002, 27.877], [-2.943, 2.004, 27.854], [-4.948, 8.043, 27.875], [-0.946, 6.039, 27.855]]}, "structure_relaxed_in_r2scan": {"lattice_angstrom": [[4.002, 8.005, 0.0], [-8.005, 4.002, 0.0], [-1.957, 4.032, 45.777]], "species": ["Sn", "Sn", "Sn", "Sn", "Sn", "Sn", "Sn", "Sn", "La", "La", "La", "La", "Te", "Te", "Te", "Te", "Te", "Be", "Be", "Be", "Be", "Be", "Te", "Te", "Te", "Te", "Te", "Be", "Be", "Be", "Be", "Be", "Te", "Te", "Te", "Te", "Te", "Be", "Be", "Be", "Be", "Be", "Te", "Te", "Te", "Te", "Te", "Be", "Be", "Be", "Be", "Be", "Te", "Te", "Te", "Te", "Te", "Be", "Be", "Be", "Be", "Be", "Te", "Te", "Te", "Te", "Te", "Be", "Be", "Be", "Be", "Be", "Te", "Te", "Te", "Te", "Te", "Be", "Be", "Be", "Be", "Be", "Te", "Te", "Te", "Te", "Te", "Be", "Be", "Be", "Be", "Be", "Te", "Te", "Te", "Te", "Te", "La", "La", "La", "La", "Sn", "Sn", "Sn", "Sn", "Sn", "Sn", "Sn", "Sn", "La", "La", "La", "La", "Sn", "Sn", "Sn", "Sn", "Sn", "Sn", "Sn", "Sn", "Sn", "Sn", "Sn", "Sn", "La", "La", "La", "La", "Sn", "Sn", "Sn", "Sn", "Sn", "Sn", "Sn", "Sn", "La", "La", "La", "La"], "cartesian_positions_angstrom": [[2.065, 8.983, -16.828], [-2.048, 11.012, -16.826], [0.039, 4.995, -16.793], [-4.024, 6.994, -16.789], [1.082, 6.957, -14.941], [-0.967, 3.024, -14.955], [-5.069, 5.032, -14.938], [-3.023, 8.97, -14.952], [0.008, 9.996, -14.212], [-1.995, 5.996, -13.856], [-3.995, 12.001, -13.835], [-5.997, 8.0, -13.164], [-0.006, 5.97, -11.378], [-3.989, 6.045, -11.376], [0.097, 2.002, -11.346], [-4.095, 10.005, -11.343], [-4.001, 2.008, -11.209], [-1.966, 2.034, -9.909], [-1.997, 6.006, -9.926], [-2.032, 9.977, -9.908], [-5.979, 5.972, -9.888], [1.98, 6.039, -9.888], [-2.004, 7.993, -8.492], [-6.002, 8.007, -8.49], [-1.994, 4.018, -8.493], [2.007, 8.03, -8.486], [-6.007, 3.981, -8.486], [-4.0, 3.99, -7.078], [0.0, 8.019, -7.077], [0.003, 4.011, -7.073], [-4.002, 7.998, -7.073], [0.001, 0.002, -7.068], [0.0, 10.007, -5.656], [-4.005, 5.996, -5.663], [-4.0, 10.003, -5.661], [-0.002, 2.006, -5.66], [0.003, 6.012, -5.663], [2.001, 6.004, -4.245], [-2.001, 2.001, -4.245], [-2.001, 6.004, -4.245], [-2.001, 10.006, -4.245], [-6.004, 6.004, -4.245], [2.001, 8.005, -2.83], [-2.001, 4.002, -2.83], [-2.001, 8.005, -2.83], [-6.004, 4.002, -2.83], [-6.004, 8.005, -2.83], [-4.002, 8.005, -1.415], [0.0, 0.0, -1.415], [0.0, 4.002, -1.415], [0.0, 8.005, -1.415], [-4.002, 4.002, -1.415], [-4.002, 10.006, 0.0], [0.0, 2.001, 0.0], [0.0, 6.004, 0.0], [0.0, 10.006, 0.0], [-4.002, 6.004, 0.0], [-2.001, 6.004, 1.415], [-2.001, 10.006, 1.415], [-6.004, 6.004, 1.415], [2.001, 6.004, 1.415], [-2.001, 2.001, 1.415], [-2.001, 8.005, 2.83], [-6.004, 4.002, 2.83], [-6.004, 8.005, 2.83], [2.001, 8.005, 2.83], [-2.001, 4.002, 2.83], [0.0, 4.002, 4.245], [0.0, 8.005, 4.245], [-4.002, 4.002, 4.245], [-4.002, 8.005, 4.245], [4.002, 8.005, 4.245], [0.008, 6.001, 5.661], [-0.011, 10.01, 5.66], [-4.0, 6.004, 5.656], [-4.004, 10.006, 5.652], [-0.003, 2.0, 5.655], [-6.004, 6.003, 7.061], [-2.009, 2.005, 7.062], [-1.996, 6.0, 7.066], [-2.018, 10.009, 7.074], [2.015, 6.004, 7.075], [-5.98, 7.994, 8.479], [-1.997, 8.0, 8.476], [1.993, 8.016, 8.476], [-2.0, 4.0, 8.482], [-6.029, 4.013, 8.482], [-4.035, 3.979, 9.88], [0.035, 4.025, 9.882], [-0.003, 8.01, 9.893], [-3.973, 7.972, 9.902], [-0.033, 0.039, 9.903], [-4.027, 10.011, 11.192], [-0.033, 6.022, 11.331], [-3.982, 1.99, 11.34], [-3.989, 5.907, 11.349], [0.008, 2.101, 11.357], [-1.974, 4.013, 13.148], [0.053, 8.01, 13.794], [-5.968, 6.017, 13.85], [-3.944, 10.022, 14.187], [-2.897, 6.99, 14.91], [-1.011, 1.04, 14.922], [0.998, 4.975, 14.92], [-4.896, 3.059, 14.925], [0.019, 3.009, 16.78], [-3.92, 5.031, 16.778], [-1.889, 9.014, 16.778], [1.993, 7.021, 16.784], [-4.954, 8.018, 17.775], [-0.952, 6.006, 17.83], [-6.949, 4.019, 17.774], [-2.947, 2.03, 17.83], [-2.955, 7.032, 20.271], [1.053, 5.006, 20.271], [-4.952, 3.034, 20.273], [-0.945, 1.009, 20.27], [-5.95, 6.02, 20.296], [-1.951, 4.021, 20.336], [-3.949, 10.023, 20.298], [0.051, 8.023, 20.312], [-3.952, 5.021, 22.863], [0.054, 3.021, 22.848], [-1.951, 9.025, 22.827], [2.055, 7.022, 22.819], [-6.953, 4.02, 22.865], [-2.95, 2.018, 22.864], [-4.949, 8.025, 22.865], [-0.947, 6.025, 22.863], [-5.953, 6.025, 25.418], [-1.948, 4.023, 25.4], [-3.951, 10.028, 25.429], [0.052, 8.025, 25.386], [-4.958, 3.029, 25.448], [-0.946, 1.004, 25.448], [-2.953, 7.042, 25.45], [1.057, 5.018, 25.444], [-6.952, 4.019, 27.954], [-2.951, 2.009, 27.889], [-4.952, 8.03, 27.954], [-0.946, 6.037, 27.89]]}}], "notes_on_the_results": {"notes": ["in cell 1 the two interfaces together are rich in the semiconductor's anions, as the search could choose among a face's endings and add atoms; a real contact with fewer to draw on could have another barrier", "a negative interface energy may mean that the two crystals gain by reacting, or may come from where a free chemical potential was put in its range. The barrier is that of the arrangements found, and another search could give a different one", "the search could add or remove atoms at the chemical potentials given, as if from a reservoir, and the interface energy includes what that gained; had the two crystals been their only source, with pure elements left over, the same cells would give 0.48 J/m², or less if those elements reacted in turn"]}, "run_times": ["structure search with the learned potential PET-MAD (141 atoms): 663 s on 16 vCPUs (AMD EPYC).", "r²SCAN relaxation in our DFT code (141 atoms): 125 s on 16 vCPUs (AMD EPYC).", "r²SCAN single point in our DFT code (141 atoms): 594 s on 60 vCPUs (Intel Xeon)."]}